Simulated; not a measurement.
{"subject": "Diffusion of one Ti adatom at a close-packed step of Ni(100)", "series": ["Adatoms at a close-packed step of Ni(100), in which the adatom changes", "Ti adatoms at a close-packed step of metals' fcc (100) faces, in which the substrate's metal changes"], "substrate": "The cell has Ni₈₀ and one adatom, in 10.05 × 11.51 Å at 84°, and is 23.3 Å high. It was cut from the fcc crystal (a = 3.554 Å in RPBE), with close-packed rows along x, and its lowest 40 atoms are held. The slab is the vicinal (9 1 1) face, whose straight steps have no kinks and lie only four or five rows apart. In RPBE the slab's moments of over 0.3 μB are all parallel. The clean slab was relaxed in each semilocal method, also from one random shake, which found nothing lower by over 0.02 eV. No other reconstruction was tried, whatever the real face does.", "method": {"RPBE": "Plane-wave PAW in the DFT code, with a cutoff of 420 eV (the middle of a smooth one), 3 × 3 k-points centred on Γ, Gaussian smearing of 0.15 eV extrapolated to zero, and a dipole correction. Spin is collinear, with a free moment. Each site and saddle is converged to 0.03 eV/Å on DFT's own forces, and each saddle's DFT curvature along its path is negative or nearly zero, unless a doubt says otherwise. Forces had an SCF tolerance of 1e-6 eV an atom, which is looser than the default. Each energy had the default, and the program's search for lower electronic states. In a magnetic slab that search keeps the order of the slab's moments.", "r²SCAN+rVV10": "Converged in the same way at its own lattice constant (-2.5%), with a cutoff of 510 eV. Its points began at RPBE's, and it had no search of its own for other sites or paths.", "search": "The learned potential PET-OMat-S v1.0.0, corrected to this case's 47 RPBE points, proposed the structures. From 18 unlike places it found 4 sites and traced 6 paths between sites, and 1 exchange with one surface atom, of which DFT followed the lowest if it came within about 0.6 eV of the hops. Every energy here is DFT's, but which sites a saddle joins, and the stability of each point in other directions, rest on that corrected potential.", "left_out": "The energies have no zero-point or thermal part, and no spin–orbit coupling. The cell is neutral, and the surface has no defects but those named."}, "known_errors": ["Against 5 measured barriers along steps, r²SCAN+rVV10's median error is 35% (0.27 eV), and against 10 measured Ehrlich–Schwoebel barriers it is 0.15 eV (120% of their mean size), with 0.68 eV the worst. PBEsol's are 39% and 136%, and RPBE's 30% and 98%. Always guessing the median measured value would err by 18% and 0.05 eV (44%), so both miss our marks. It was noticed afterwards that one measured descent probably counts from a trap at the step's brink. Counted so, r²SCAN+rVV10's median error falls to 0.10 eV (85%), which still misses. Real steps have kinks, at which descent can be easier. On flat faces, mostly of metals, r²SCAN+rVV10's barriers have a median error of 26% against 87 measurements, which misses our mark of 20%.", "Against 26 measured adsorption energies of metal atoms, nearly all on metals, r²SCAN+rVV10's median error is 26% (0.53 eV; always guessing the measured median gives 15%), and it binds too strongly in 21. That misses our mark of 10%.", "A harder search from other starts, begun on another potential, was made for 7 random cases of this sort (1 slower one had not ended, and may do worse). It changed none of 27 barriers by over 0.03 eV, and 1 more had a value in only one of the searches. Rearranged structures are only met by chance, and it met one over 0.1 eV below the usual search's lowest in none of those cases.", "In 4 random cases at steps, one more layer with a finer k-mesh and more vacuum changed barriers by a mean of 0.02 eV (4% of their mean size) and at most 0.05 eV, and adsorption energies by a mean of 0.01 eV (1% or less of their mean size) and at most 0.01 eV. It changed one case's Ehrlich–Schwoebel barriers by more, from +0.09 to -0.06 eV by a hop, and from -0.07 to -0.16 by exchange. Wider terraces weren't tried. "], "meanings": "An adsorption energy is from the clean slab and the free atom, and is negative where the atom binds. The terrace's hop runs along the step, between the first and second rows behind the edge's own. A barrier for descending counts from the lowest site at the brink, or from the terrace's if the brink has none. An Ehrlich–Schwoebel barrier is the descent's saddle less that of the terrace's hop. In an exchange the adatom takes the place of an atom of the edge, and pushes it out to the step's foot. Exchange on the terrace and along the foot isn't covered, though on some (100) faces it is the terrace's easier move.", "energies_eV": {"barrier for hopping on the terrace": {"RPBE": 0.636, "r²SCAN+rVV10": 0.513}, "barrier for hopping along the step's foot": {"RPBE": 0.377, "r²SCAN+rVV10": 0.377}, "barrier for descending by a hop": {"RPBE": 1.175, "r²SCAN+rVV10": 1.233}, "Ehrlich–Schwoebel barrier, by a hop": {"RPBE": 0.718, "r²SCAN+rVV10": 1.008}, "barrier for descending by exchange": {"RPBE": 0.457, "r²SCAN+rVV10": 0.578}, "Ehrlich–Schwoebel barrier, by exchange": {"RPBE": 0.0, "r²SCAN+rVV10": 0.353}, "energy at the step's foot, from the terrace": {"RPBE": -0.469, "r²SCAN+rVV10": -0.441}, "adsorption energy at the step's foot": {"RPBE": -5.713, "r²SCAN+rVV10": -5.764}, "adsorption energy in the rearranged structure": {"RPBE": -5.725}}, "rates_per_second": {"about": "At 25, 100, 250 and 400 °C, for crossing one copy of that saddle from the site that its barrier counts from, by transition-state theory with no tunnelling or recrossing. Every method takes RPBE's prefactors, which treat the adatom alone, on a held slab, as a quantum harmonic oscillator. The prefactors haven't been checked against measurements, and an error of 0.1 eV in a barrier changes a rate 49-fold at 25 °C and 5.6-fold at 400 °C.", "hopping on the terrace": {"prefactor": "3.0e12, 3.0e12, 3.0e12, 3.0e12 (from vibrations of 4.1, 4.2 and 7.1 THz at the site, and 5.5 and 7.4 THz across the saddle)", "RPBE": "5.3e1, 7.7e3, 2.2e6, 5.2e7", "r²SCAN+rVV10": "6.4e3, 3.5e5, 3.4e7, 4.3e8"}, "hopping along the step's foot": {"prefactor": "3.8e12, 3.8e12, 3.8e12, 3.8e12 (from vibrations of 3.5, 4.1 and 6.9 THz at the site, and 3.6 and 7.3 THz across the saddle)", "RPBE": "1.6e6, 3.1e7, 8.8e8, 5.7e9", "r²SCAN+rVV10": "1.6e6, 3.1e7, 8.8e8, 5.7e9"}, "descending by a hop": {"prefactor": "2.8e12, 2.8e12, 2.8e12, 2.8e12 (from vibrations of 4.0, 4.0 and 7.0 THz at the site, and 5.6 and 7.2 THz across the saddle)", "RPBE": "3.8e-8, 3.7e-4, 1.3e1, 4.4e3", "r²SCAN+rVV10": "4.0e-9, 6.1e-5, 3.7e0, 1.6e3"}, "descending by exchange": {"prefactor": "3.0e12, 3.0e12, 3.0e12, 3.0e12 (assumed to be that for hopping on the terrace, so these rates may be tenfold off or more)", "RPBE": "5.6e4, 2.0e6, 1.2e8, 1.1e9", "r²SCAN+rVV10": "5.1e2, 4.7e4, 8.1e6, 1.4e8"}}, "sites_and_saddles_in_RPBE": {"terrace site": {"nearest_neighbours_A": "3 Ni at 2.30, 1 Ni at 2.31", "distance_beyond_the_edge's_row_A": -3.71, "height_over_the_edge's_row_A": 1.54, "most_displaced_atom_of_the_slab": "Ni, by 0.07 Å", "adatom's_Bader_charge_e": 1.05, "adatom's_Hirshfeld_moment_muB_along_the_top_layer's": -0.45, "change_in_the_work_function_eV": -0.69, "atoms_around_the_adatom_A": "Ti 0.00 0.00 0.00; Ni 1.27 1.47 -1.23; Ni -1.28 1.47 -1.23; Ni 1.27 -1.05 -1.61; Ni -1.28 -1.05 -1.61; Ni 0.00 0.48 -3.15; Ni 0.00 -2.01 -3.55; Ni 2.51 0.48 -3.18; Ni -2.52 0.48 -3.18; Ni 0.00 2.98 -2.81"}, "saddle on the terrace": {"energy_over_the_terrace_site_eV": 0.636, "nearest_neighbours_A": "2 Ni at 2.11", "distance_beyond_the_edge's_row_A": -3.71, "height_over_the_edge's_row_A": 1.57, "most_displaced_atom_of_the_slab": "Ni, by 0.18 Å", "adatom's_Bader_charge_e": 1.04, "adatom's_Hirshfeld_moment_muB_along_the_top_layer's": -0.57, "change_in_the_work_function_eV": -0.69, "adatom's_rough_share_of_the_motion_along_the_path": 0.94, "atoms_around_the_adatom_A": "Ti 0.00 0.00 0.00; Ni 0.00 -1.16 -1.77; Ni 0.00 1.64 -1.33; Ni -2.46 -1.00 -1.63; Ni 2.46 1.44 -1.26; Ni -2.46 1.45 -1.26; Ni 2.47 -1.01 -1.63; Ni -1.26 0.49 -3.19; Ni 1.26 0.48 -3.19; Ni 0.00 -3.54 -2.09; Ni 0.00 3.99 -0.99"}, "site at the brink": {"energy_over_the_terrace_site_eV": 0.179, "nearest_neighbours_A": "2 Ni at 2.29, 2 Ni at 2.33", "distance_beyond_the_edge's_row_A": -1.26, "height_over_the_edge's_row_A": 1.53, "most_displaced_atom_of_the_slab": "Ni, by 0.07 Å", "adatom's_Bader_charge_e": 1.03, "adatom's_Hirshfeld_moment_muB_along_the_top_layer's": -0.48, "change_in_the_work_function_eV": -0.73, "atoms_around_the_adatom_A": "Ti 0.00 0.00 0.00; Ni 1.28 -1.01 -1.60; Ni -1.28 -1.01 -1.61; Ni -1.27 1.48 -1.28; Ni 1.27 1.48 -1.28; Ni 0.00 0.52 -3.16; Ni 0.00 -1.96 -3.55; Ni 0.00 3.06 -2.72; Ni 2.52 0.54 -3.18; Ni -2.52 0.54 -3.18; Ni 1.26 -3.44 -2.03; Ni -1.26 -3.44 -2.03"}, "saddle of the descent by a hop": {"energy_over_the_terrace_site_eV": 1.353, "nearest_neighbours_A": "2 Ni at 2.09", "distance_beyond_the_edge's_row_A": 0.54, "height_over_the_edge's_row_A": 1.42, "most_displaced_atom_of_the_slab": "Ni, by 0.15 Å", "adatom's_Bader_charge_e": 0.96, "adatom's_Hirshfeld_moment_muB_along_the_top_layer's": -0.55, "change_in_the_work_function_eV": -0.88, "adatom's_rough_share_of_the_motion_along_the_path": 0.79, "atoms_around_the_adatom_A": "Ti 0.00 0.00 0.00; Ni 1.41 -0.32 -1.51; Ni -1.41 -0.32 -1.51; Ni 0.00 1.28 -2.79; Ni -1.25 -2.74 -1.80; Ni 1.25 -2.74 -1.80; Ni 0.00 -1.26 -3.33; Ni -2.54 1.29 -2.89; Ni 2.54 1.29 -2.89; Ni -3.80 -0.30 -1.50; Ni 3.80 -0.30 -1.50"}, "saddle of the descent by exchange": {"energy_over_the_terrace_site_eV": 0.635, "nearest_neighbours_A": "2 Ni at 2.16, 1 Ni at 2.40, 1 Ni at 2.56", "distance_beyond_the_edge's_row_A": -0.99, "height_over_the_edge's_row_A": 1.12, "most_displaced_atom_of_the_slab": "Ni, by 0.87 Å", "adatom's_Bader_charge_e": 1.1, "adatom's_Hirshfeld_moment_muB_along_the_top_layer's": -0.34, "change_in_the_work_function_eV": -0.47, "adatom's_rough_share_of_the_motion_along_the_path": 0.36, "atoms_around_the_adatom_A": "Ti 0.00 0.00 0.00; Ni -0.68 1.95 -0.62; Ni -0.73 -1.56 -1.31; Ni 1.87 1.21 -0.89; Ni 1.83 -1.29 -1.23; Ni 0.57 0.21 -2.72; Ni -1.86 0.22 -2.71; Ni -3.08 1.20 -0.90; Ni -3.17 -1.28 -1.27; Ni 0.64 2.73 -2.43; Ni 0.62 -2.30 -3.19; Ni -1.93 2.75 -2.45; Ni 3.11 0.21 -2.78"}, "site at the step's foot": {"energy_over_the_terrace_site_eV": -0.469, "nearest_neighbours_A": "2 Ni at 2.34, 2 Ni at 2.40, 1 Ni at 2.48", "distance_beyond_the_edge's_row_A": 2.52, "height_over_the_edge's_row_A": -0.08, "most_displaced_atom_of_the_slab": "Ni, by 0.06 Å", "adatom's_Bader_charge_e": 1.14, "adatom's_Hirshfeld_moment_muB_along_the_top_layer's": -0.48, "change_in_the_work_function_eV": -0.39, "atoms_around_the_adatom_A": "Ti 0.00 0.00 0.00; Ni 1.29 -0.94 -1.71; Ni -1.30 -0.94 -1.71; Ni 1.26 1.53 -1.35; Ni -1.26 1.54 -1.35; Ni 0.00 -2.47 -0.28; Ni 0.00 0.55 -3.29; Ni 2.50 -2.50 -0.28; Ni -2.51 -2.50 -0.28; Ni 0.00 -1.92 -3.72; Ni 2.52 0.55 -3.30; Ni -2.52 0.56 -3.30"}, "saddle along the step's foot": {"energy_over_the_terrace_site_eV": -0.092, "nearest_neighbours_A": "1 Ni at 2.18, 1 Ni at 2.36, 2 Ni at 2.48", "distance_beyond_the_edge's_row_A": 2.22, "height_over_the_edge's_row_A": 0.12, "most_displaced_atom_of_the_slab": "Ni, by 0.23 Å", "adatom's_Bader_charge_e": 1.13, "adatom's_Hirshfeld_moment_muB_along_the_top_layer's": -0.53, "change_in_the_work_function_eV": -0.36, "adatom's_rough_share_of_the_motion_along_the_path": 0.94, "atoms_around_the_adatom_A": "Ti 0.00 0.00 0.00; Ni 0.00 -0.65 -2.08; Ni 0.00 1.82 -1.50; Ni 1.24 -2.10 -0.42; Ni -1.24 -2.11 -0.42; Ni 2.49 -0.56 -1.81; Ni -2.50 -0.56 -1.81; Ni 2.49 1.88 -1.53; Ni -2.49 1.88 -1.53; Ni 1.28 0.90 -3.47; Ni -1.28 0.90 -3.47; Ni 0.00 -3.13 -2.32"}, "rearranged structure": {"energy_over_the_terrace_site_eV": -0.481, "nearest_neighbours_A": "1 Ni at 2.45, 1 Ni at 2.48, 1 Ni at 2.49, 1 Ni at 2.51, 1 Ni at 2.52, 2 Ni at 2.55", "distance_beyond_the_edge's_row_A": -0.02, "height_over_the_edge's_row_A": 0.13, "most_displaced_atom_of_the_slab": "Ni, by 2.42 Å, with its neighbours 1 Ni at 2.36, 1 Ni at 2.46, 1 Ni at 2.47, 2 Ni at 2.50, 1 Ti at 2.51, 1 Ni at 2.51, 1 Ni at 2.53, 1 Ni at 2.56, 1 Ni at 2.57, 1 Ni at 2.59 Å", "adatom's_Bader_charge_e": 1.22, "adatom's_Hirshfeld_moment_muB_along_the_top_layer's": -0.54, "change_in_the_work_function_eV": -0.24, "atoms_around_the_adatom_A": "Ti 0.00 0.00 0.00; Ni -0.02 -2.41 -0.45; Ni 1.23 -0.90 -1.96; Ni -1.27 -0.89 -1.95; Ni 1.19 1.59 -1.52; Ni 2.51 0.08 -0.11; Ni -1.28 1.61 -1.50; Ni -2.55 0.05 -0.11; Ni 2.48 -2.37 -0.44; Ni -2.51 -2.39 -0.45; Ni 2.50 2.51 0.22; Ni -0.02 0.63 -3.50"}}, "clean_surface": {"work_function_eV": {"RPBE": 4.63, "r²SCAN+rVV10": 4.88}, "largest_Hirshfeld_moment_of_an_atom_muB": {"RPBE": 0.78, "r²SCAN+rVV10": 0.92}}, "free_atom": {"moment_muB": {"RPBE": 3.7, "r²SCAN+rVV10": 4.0}, "note": "Each is that method's lowest state, while the real atom has 2 unpaired electrons (by ASE's table)."}, "run_times": ["r²SCAN+rVV10 relaxation of a bulk metal in the DFT code (1 atoms): 9 s on 8 vCPUs (AMD EPYC).", "r²SCAN+rVV10 relaxation of a clean slab (80 atoms): 1,338 s on 16 vCPUs (Intel Xeon).", "RPBE relaxation of a bulk metal in the DFT code (1 atoms): 8 s on 8 vCPUs (AMD EPYC).", "RPBE relaxation of a clean slab, 2 runs (80 atoms): 109 to 387 s each on 16 vCPUs (Intel Xeon 6975P-C).", "search for sites and paths on the learned potential PET-OMat-S v1.0.0 (81 atoms): 201 s on 8 vCPUs (AMD EPYC).", "RPBE single points that steer the search in the DFT code, 5 runs (81 atoms): 22 to 27 s each on one H100.", "search for sites and paths on the learned potential PET-OMat-S v1.0.0, corrected to the DFT points so far, 2 runs (81 atoms): 192 to 252 s each on 8 vCPUs (Intel Xeon).", "RPBE points that settle a minimum, and its search for lower states, in the DFT code, 4 runs (81 atoms): 37 to 76 s each on one H100.", "RPBE points that settle a saddle, and its search for lower states, in the DFT code, 4 runs (81 atoms): 43 to 106 s each on one H100.", "RPBE single point of a clean slab, with the search for lower states, in the DFT code (80 atoms): 491 s on 16 vCPUs (AMD EPYC 9755).", "RPBE states of a free atom in the DFT code (1 atoms): 65 s on 8 vCPUs (AMD EPYC).", "RPBE single points for the adatom's vibrations in the DFT code, 6 runs (81 atoms): 29 to 48 s each on one H100.", "r²SCAN+rVV10 single point of a clean slab, with the search for lower states, in the DFT code (80 atoms): 1,713 s on 16 vCPUs (Intel Xeon).", "r²SCAN+rVV10 states of a free atom in the DFT code (1 atoms): 75 s on 8 vCPUs (AMD EPYC).", "r²SCAN+rVV10 points that settle a minimum, and its search for lower states, in the DFT code, 3 runs (81 atoms): 62 to 67 s each on one H100.", "r²SCAN+rVV10 points that settle a saddle, and its search for lower states, in the DFT code, 4 runs (81 atoms): 82 to 120 s each on one H100."]}